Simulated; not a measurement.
{"property": "capture of carriers at a defect's level", "host": "rutile SnO₂", "formula": "SnO2", "space_group": "P4_2/mnm", "defect": "Y on a site of Sn", "symbol": "Y_Sn", "level": "(0/-1)", "series": ["Capture at the levels of Y_Sn in rutile SnO₂", "Capture at the (0/-1) level of Y_Sn in rutile SnO₂, alone and with a neighbouring defect", "Capture at the (0/-1) level of defects on a site of Sn in rutile SnO₂", "Capture at the (0/-1) level of Y on a cation's site, in several hosts"], "method": "Every value is calculated by DFT, and not measured, in our plane-wave PAW DFT code. Each is under its method's name: the screened hybrid HSE06; DD-r²SCAN, which is r²SCAN with a share of 1/ε∞ = 0.243 of unscreened exact exchange; the middle-range hybrid HISS; or plain r²SCAN, whose gap is too narrow. The cell has 120 sites, on r²SCAN's lattice, with one mean-value k-point and smooth cutoffs centred on 510 eV (HSE06 and HISS) and 540 eV (DD-r²SCAN and r²SCAN). Each charge's start came from a search of many sites, shapes and spins in r²SCAN and HSE06. HSE06 relaxed those starts. To find two states that a downhill path joins, one charge's structure is then given the other charge and relaxed. Each method relaxed both states at those spins, and followed each along the line through the minima, with closed shells kept unpolarised. Lower electronic states were searched for at both minima's structures, and not at the other points. The points take a looser SCF tolerance than the default, which moved a test's energy by under 0.2 meV. Where the carrier leaves its orbital on the defect, the difference of the two curves is extended as a straight line. Levels have Kumagai and Oba's correction (Phys. Rev. B 89, 195205), and count from that method's own band edges. The ions beyond the cell are added, as a second vibration that a point charge displaces, to the relaxation energies, Huang–Rhys factors, light, barriers and cross-sections. Cross-sections follow Alkauskas, Yan and Van de Walle (Phys. Rev. B 90, 075202), on each method's anharmonic curves. All take HSE06's electron–phonon coupling with the bands within 26 meV of the edge, uncorrected for the cell's charge, and a point charge's Sommerfeld factor at HSE06's harmonic mean mass. That analysis is by our own code. There is no spin–orbit coupling, dispersion term, vibrational entropy or narrowing of the gap by vibrations.", "lab_check": {"result": "This kind missed most of the marks that were set before it was compared with measurements. Only its levels passed. The figures are HSE06's, mostly for Si, Ge and GaN, and no gate oxide or silicon nitride was checked.", "levels": "Passed in HSE06 and DD-r²SCAN, and missed in the other two. 55 of 57 were found, and missed by 0.13 eV on average (10% of the gap), and by up to 0.67. DD-r²SCAN's missed by 0.13, HISS's by 0.18 and r²SCAN's by 0.28. Differences within a host missed by 0.14 eV, which is 90% of their mean size, though those over 0.2 eV had the right sign in 93% of pairs. The only three in oxides (Ga₂O₃ and ZnO) were all about 0.4 eV too shallow (34 to 71% of their depth). HSE06's gaps of GaN and AlN are 8% too narrow, and the other hybrids' 5 to 16% too wide. Oxides' gaps may be further off.", "relaxation_energies": "Missed. 20 were too large by 0.17 eV on average (53% of the measured mean), as an offset and not a factor, and the other hybrids' were larger still. In GaN about 0.07 eV of that comes from how the measured ones are defined. Changes within a host were good to 28%, and those over 0.1 eV had the right sign in 96% of pairs. Ten phonon energies were 37% too low, largely as they leave out the ions beyond the cell.", "light": "Missed. All 16 energies were too low, by 0.45 eV on average (17%; DD-r²SCAN's missed by 12% and HISS's by 11%) and by up to 1.3 in ZnO, though changes over 0.2 eV within a host all had the right sign. Ten widths in GaN were within 11% on average, but their order was unreliable.", "cross_sections": "Missed badly. 30 of 44 got a value. The 16 that release under three times their relaxation energy were off by a median factor of 10, and by up to 10⁵. The other 14 were off by a median factor of about 6,000, and by up to 10¹⁰ or more, nearly all too low, as were all 7 at attractive centres.", "barriers": "Missed. The cross-sections' own had a value for only 11, which missed by 0.02 eV on average, or as much as their size. Of the 16 classical barriers on the curves, 8 were under 0.1 eV, and the rest were 0.12 to 2.3 eV. So a high barrier or a small cross-section here doesn't show that the real capture is slow."}, "known_error": "A random sample, of 69 levels of 25 defects, was repeated in HSE06 in a cell about twice as large, at one k-point. In gaps over 2 eV the levels moved by 0.3% of the gap on average, the relaxation energies by 1.5% of their mean and the barriers by 5% of theirs. In narrower gaps those were 1.3%, 7% and 27%, the last mostly in a few cases. Cross-sections typically moved under twofold, but at worst by over 10⁵ (in Ge). By the later, fuller set of those repeats, about one in nine distances between the minima, and one in seven Huang–Rhys factors, moved by 10% or more. Searching 26 crossings in all coordinates changed their barriers by about 20% of their mean, and lowered 5 by over 0.1 eV. In a small cell, VASP's HSE06 repeated 172 sums of the two relaxation energies to 0.3% of their mean in the wider gaps, and to 0.5% in the narrower. In one more it ended in another electronic state, and was 55% higher. A barrier that rests on an extended curve is rough. Searching 47 defects again, with three times the random moves, found a state that was over 0.1 eV lower at 5 of their 154 stable charges (3%), all in oxides.", "definitions": "Q is the mass-weighted distance along the straight line from the higher charge's minimum (x = 0) to the lower's (x = 1). A charge's relaxation energy is its energy at the other's structure above its own minimum. Its phonon energy is from the cell's curvature along Q about that minimum, and its Huang–Rhys factor counts the phonons in its relaxation. A barrier on the curves is the least classical energy at which the two states meet, with the carrier at its band's edge. Tunnelling or a crossing off the line can make a real activation energy far lower, and a repulsive centre's field adds to it. Marcus's is (released − λ)²/4λ, for the mean relaxation energy λ, where the two are within twofold. A capture is inverted if it releases more than the final charge's relaxation energy. Light's energies are vertical ones, between the level and that band's edge. They're given where they lie in the gap and both charges keep the carrier on the defect, and don't show that it glows. A width is at half height, for a Gaussian. It takes one vibration along the line for all those in the cell, and so is narrower than they would give wherever soft and stiff ones both take part. A cross-section is for direct capture by many phonons alone, into one final structure, and is the coefficient over √(3kT/m), with the density-of-states mass. It leaves out capture through excited or hydrogen-like states, other vibrations, Auger capture and light, so a real one can be far larger. The carrier is taken to be in its band, though many oxides trap holes by themselves. A host's atom between the sites, with an empty site beside it, has sometimes just swung aside by about 1 Å, with its bonds whole. A small v is a vacancy.", "band_gap_eV": {"HSE06": 2.86, "DD-r²SCAN": 3.99, "HISS": 4.05, "r²SCAN": 1.78}, "level_above_valence_band_eV": {"HSE06": 0.54, "DD-r²SCAN": 1.19, "HISS": 1.18}, "distance_between_the_minima_u½Å": {"HSE06": 3.26, "DD-r²SCAN": 3.38, "HISS": 3.46}, "longest_move_of_an_atom_Å": {"HSE06": 0.16, "DD-r²SCAN": 0.17, "HISS": 0.17}, "part_of_each_relaxation_energy_from_ions_beyond_the_cell_eV": 0.28, "states": [{"charge": 0, "net_spin_μB": 1, "structure_in_HSE06": "One Y lies on a 6-fold site of Sn, with 6 O at 2.13 to 2.38 Å.", "relaxation_is_a_rough_one_from_an_extended_curve_in": "HSE06, DD-r²SCAN and HISS", "relaxation_energy_eV": {"HSE06": 1.04, "DD-r²SCAN": 1.21, "HISS": 1.36}, "phonon_energy_meV": {"HSE06": 25, "DD-r²SCAN": 26, "HISS": 27}, "Huang_Rhys_factor": {"HSE06": 34.0, "DD-r²SCAN": 39.0, "HISS": 44.0}}, {"charge": -1, "net_spin_μB": 0, "structure_in_HSE06": "One Y lies on a 6-fold site of Sn, with 6 O at 2.19 to 2.21 Å.", "relaxation_energy_eV": {"HSE06": 1.29, "DD-r²SCAN": 1.39, "HISS": 1.46}, "phonon_energy_meV": {"HSE06": 30, "DD-r²SCAN": 30, "HISS": 31}, "Huang_Rhys_factor": {"HSE06": 37.0, "DD-r²SCAN": 40.0, "HISS": 42.0}}], "electron_capture": {"reaction": "Y_Sn(0) + e⁻ → Y_Sn(-1)", "centre": "neutral", "energy_released_eV": {"HSE06": 2.32, "DD-r²SCAN": 2.8, "HISS": 2.87}, "Marcus's_barrier_eV": {"HSE06": 0.29, "DD-r²SCAN": 0.44, "HISS": 0.38}, "emitted_light_eV": {"HSE06": 1.04, "DD-r²SCAN": 1.42, "HISS": 1.42}, "its_width_at_0_K_eV": {"HSE06": 0.53, "DD-r²SCAN": 0.54, "HISS": 0.55}, "doubts_on_the_cross_section": "The coupling along the line is very weak, as it is where symmetry forbids it, so other vibrations, or a band just past the edge, may carry the capture.", "direct_multiphonon_cross_section_at_300_K_cm²": {"HSE06": 3.2e-22, "DD-r²SCAN": 6.6e-24, "HISS": 8.2e-24}, "its_range_among_the_hybrids_in_decades": 1.7, "in_HSE06": {"coupling_eV_per_u½Å": 0.0003, "coupling_taken_at": "Y_Sn(0)", "Sommerfeld_factor_at_300_K": 1.0, "coefficient_at_300_K_cm³_per_s": 7.9e-15, "cross_section_cm²": {"150 K": 5.6e-23, "450 K": 1.1e-21}, "its_activation_energy_near_300_K_eV": 0.08}}, "hole_capture": {"reaction": "Y_Sn(-1) + h⁺ → Y_Sn(0)", "centre": "attractive", "energy_released_eV": {"HSE06": 0.54, "DD-r²SCAN": 1.19, "HISS": 1.18}, "barrier_rests_on_an_extended_curve_in": "HSE06, DD-r²SCAN and HISS", "barrier_on_the_curves_eV": {"HSE06": 0.07, "DD-r²SCAN": 0.0, "HISS": 0.01}, "Marcus's_barrier_eV": {"HSE06": 0.08, "DD-r²SCAN": 0.0, "HISS": 0.01}, "absorbed_light_that_frees_the_carrier_eV": {"HSE06": 1.82, "DD-r²SCAN": 2.57, "HISS": 2.64}, "doubts_on_the_cross_section": "A value over 3.1e-14 cm² passes what s-wave scattering allows at 300 K, so it only shows that the capture is very fast.", "direct_multiphonon_cross_section_at_300_K_cm²": {"HSE06": 1.5e-13, "DD-r²SCAN": 1.9e-12, "HISS": 1.4e-12}, "its_range_among_the_hybrids_in_decades": 1.1, "in_HSE06": {"coupling_eV_per_u½Å": 0.068, "coupling_taken_at": "Y_Sn(0)", "Sommerfeld_factor_at_300_K": 17.0, "coefficient_at_300_K_cm³_per_s": 1.5e-06, "cross_section_cm²": {"150 K": 1.4e-13, "450 K": 1.5e-13}, "its_activation_energy_near_300_K_eV": 0.0}}, "agreement_between_methods": {"the_level_lies": {"in the gap's lower half": "HSE06, DD-r²SCAN and HISS"}, "the_lower_barrier_on_the_curves_is": {"the hole's": "HSE06, DD-r²SCAN and HISS"}, "the_electron's_capture_is": {"inverted": "HSE06, DD-r²SCAN and HISS"}, "the_hole's_capture_is": {"not inverted": "HSE06, DD-r²SCAN and HISS"}, "range_of_λ_among_the_hybrids_as_percent_of_its_mean": 19}, "atoms_in_HSE06": {"orbital_that_takes_the_carrier": "By Löwdin's projections at x = 0.5 and one k-point, which can make like atoms differ, it has 67% on O6 (mostly p), and 4% on the half of the atoms that is furthest from the defect.", "bonds_and_near_distances_that_change_most_Å_from_0_to_-1": ["O6–Y1 2.379 → 2.214", "Sn2–O6 2.144 → 2.002", "O6–Sn1 2.153 → 2.016", "O1–Y1 2.134 → 2.214", "Sn2–O8 1.988 → 2.060", "Sn1–O7 2.006 → 2.065"], "columns": "atom | place at x = 0, in Å from the defect's middle | move to x = 1, in Å | moments at x = 0 and 1, in μB | Bader charges likewise", "nearest_atoms": ["Y1 | 0.00 0.00 0.00 | -0.11 0.11 0.06 | 0.01 0.00 | 2.29 2.30", "O1 | 0.88 -0.88 -1.73 | -0.03 0.02 0.05 | 0.00 0.00 | -1.36 -1.36", "O2 | 1.40 1.67 0.08 | 0.04 -0.01 -0.02 | 0.01 0.00 | -1.34 -1.34", "O3 | -1.66 -1.41 0.08 | 0.00 -0.03 -0.02 | 0.01 0.00 | -1.34 -1.34", "O4 | 0.87 -0.86 1.82 | -0.01 0.00 -0.02 | 0.00 0.00 | -1.35 -1.36", "O5 | -1.06 1.06 -1.65 | -0.01 0.01 -0.03 | 0.00 0.00 | -1.35 -1.36", "O6 | -1.08 1.08 1.82 | 0.01 -0.01 -0.01 | 0.82 0.00 | -0.79 -1.36", "Sn1 | -0.02 0.02 3.37 | -0.08 0.08 -0.08 | 0.01 0.00 | 2.63 2.63", "Sn2 | -2.60 2.59 1.66 | 0.11 -0.11 0.02 | 0.01 0.00 | 2.63 2.63", "O7 | 0.86 -0.85 4.95 | -0.04 0.03 -0.06 | 0.00 0.00 | -1.32 -1.32", "O8 | -3.98 4.02 1.66 | 0.05 -0.07 0.00 | 0.00 0.00 | -1.32 -1.32"]}, "curves_in_HSE06": {"columns": "x | Q in u½Å | the cell's energy in eV above its own minimum, of Y_Sn(0) | of Y_Sn(-1). Brackets mark a point that the curve leaves out, as one charge's electrons are changing their state there or before it, and a dash one that wasn't obtained.", "points": ["-1.83 | -5.95 | 2.594 | 6.581", "-1.33 | -4.33 | 1.394 | 4.740", "-0.87 | -2.82 | 0.597 | 3.190", "-0.43 | -1.40 | 0.147 | 1.957", "0.00 | 0.00 | 0.000 | 1.005", "0.25 | 0.81 | 0.048 | 0.581", "0.50 | 1.63 | 0.181 | 0.266", "0.75 | 2.44 | (0.327) | 0.069", "1.00 | 3.26 | (0.365) | 0.000", "1.36 | 4.43 | (0.526) | 0.153", "1.71 | 5.56 | (0.976) | 0.617", "2.05 | 6.67 | (1.758) | 1.419", "2.39 | 7.78 | (2.938) | 2.622"]}, "host_crystal": {"primitive_cell_Å": ["0.0000 0.0000 3.2007", "4.7596 0.0000 0.0000", "0.0000 4.7596 0.0000"], "supercell_matrix": [[-2, 2, -1], [2, -1, -2], [-2, -2, 1]], "nearest_image_Å": 12.4, "means_over_directions_in_r²SCAN": {"optical_permittivity": 4.12, "static_permittivity": 11.2, "mean_longitudinal_optical_phonon_meV": 79}, "masses_of_one_band_and_valley_in_HSE06": {"electron": {"density_of_states": 0.23, "harmonic_mean": 0.23}, "hole": {"density_of_states": 1.4, "harmonic_mean": 1.4}}}, "notes_on_the_results": {"notes_with_values_in_HSE06_unless_they_name_another_method": ["In r²SCAN a carrier spread over the cell on relaxing, so there are no values."]}, "run_times": ["HSE06 relaxation and search for lower electronic states in our DFT code, 3 runs (120 atoms): 20 to 23 s each on one H100.", "HSE06 in our DFT code: both charges' relaxations, the points of both curves, and the searches for lower electronic states (120 atoms): 130 s on one H100.", "HSE06 relaxation of the perfect supercell, and band edges in the primitive cell, in our DFT code (120 atoms): 16 s on one H200.", "HSE06 electron–phonon couplings with the band edges in our DFT code (120 atoms): 98 s on one H100.", "DD-r²SCAN in our DFT code: both charges' relaxations, the points of both curves, and the searches for lower electronic states (120 atoms): 192 s on one H100.", "DD-r²SCAN relaxation of the perfect supercell, and band edges in the primitive cell, in our DFT code (120 atoms): 12 s on one H200.", "HISS in our DFT code: both charges' relaxations, the points of both curves, and the searches for lower electronic states (120 atoms): 176 s on one H100.", "HISS relaxation of the perfect supercell, and band edges in the primitive cell, in our DFT code (120 atoms): 22 s on one H200.", "r²SCAN in our DFT code: both charges' relaxations, the points of both curves, and the searches for lower electronic states (120 atoms): 527 s on 32 vCPUs (AMD EPYC 9755).", "r²SCAN relaxation of the perfect supercell, and band edges in the primitive cell, in our DFT code (120 atoms): 14 s on 32 vCPUs (Intel Xeon)."]}